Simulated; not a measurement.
{"formula": "CoPt3", "space_group": "Pm-3m", "property": "the elastic constants, and the bulk, shear and Young's moduli", "method": {"name": "small strains, starting from the crystal as relaxed in PBE+D3", "program": "our DFT code", "run_in": "PBE+D3", "as_run": ["Our DFT code strained the relaxed crystal, in PBE+D3."], "in_general": "The cell is strained slightly along each independent direction, its atoms are relaxed, and the elastic constants are read from the stresses, in the ground state's own method and magnetic order. The moduli are Hill's means for a dense polycrystal at 0 K. They say how a perfect crystal gives at first, and nothing of when it yields or breaks. Our DFT code, VASP or ABINIT gives the forces and stresses, and our own scripts fit the constants to them. Outside our DFT code they also relax the atoms, and they correct VASP's stress for its cutoff."}, "notes": ["Our DFT code strained the relaxed crystal, in PBE+D3."], "structure": {"cell": {"a": 3.843}, "sites": [["Co", "1a", 0, 0, 0], ["Pt", "3c", 0, 0.5, 0.5]], "relaxed_in": "PBE+D3", "starting_structure": "a measured one from the Crystallography Open Database"}, "values": {"bulk_modulus_in_GPa": 254, "shear_modulus_in_GPa": 105, "Young's_modulus_in_GPa": 276}, "notes_on_the_results": {"notes": ["Elastic constants in GPa (atoms relaxed under strains of about 2%): C₁₁ = 353, C₁₂ = 205, C₄₄ = 132.", "A polycrystal, by Hill's mean: bulk modulus 254 GPa, shear modulus 105 GPa, Young's modulus 276 GPa, Poisson's ratio 0.32."]}, "run_times": {"this_calculation": ["Our DFT code, PBE+D3 relaxation in a fixed cell for the elastic constants, 3 runs (4 atoms, 19×19×19 k-mesh, spin-polarised, 1 step): 14 to 50 s each on 16 vCPUs (Intel Xeon), summing to 1.9 min."]}}